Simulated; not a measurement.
{"formula": "LiSr2(CN2)I3", "space_group": "Fd-3m", "property": "Bader charges", "method": {"name": "r²SCAN, with Bader's analysis of the density", "program": "our DFT code", "known_error": "In our tests on over 100 crystals, our DFT code's and VASP's mean charges of an element differed by 0.01 e in the median, and by about 0.3 e at most, in perchlorates, where our DFT code's match a calculation with all the electrons."}, "notes": ["A Bader charge is not an oxidation state: in a salt it's usually smaller, and in an alloy it also counts how the atoms share the space.", "Our own script averages the atoms' charges, and gives any maximum of the density on a bond between two like atoms of a non-metal or metalloid to those atoms.", "The values leave out spin–orbit coupling.", "The remaining notes are on the crystal's structure and ground state.", "The gap in r²SCAN is typically 20 to 30% too narrow, by our tests.", "With spin–orbit coupling a gap in r²SCAN is usually too narrow, so it needn't be nearer the real one than the gap without."], "caution": "The crystal's structure or ground state is in some doubt; see the notes after the results.", "structure": {"origin_choice": 2, "cell": {"a": 15.328}, "sites": [["Li", "16c", 0, 0, 0], ["Sr", "32e", 0.283, 0.283, 0.283], ["C", "16d", 0.5, 0.5, 0.5], ["N", "32e", 0.4536, 0.4536, 0.4536], ["I", "48f", 0.3235, 0.125, 0.125]], "relaxed_in": "r²SCAN", "starting_structure": "a measured one from the Crystallography Open Database"}, "values": {"mean_charges_e": {"Li": 0.9, "Sr": 1.61, "C": 1.73, "N": -1.68, "I": -0.83}, "mean_basin_volumes_Å3": {"Li": 4.0, "Sr": 19.3, "C": 6.5, "N": 18.0, "I": 46.6}}, "ground_state": {"method": "r²SCAN", "program": "our DFT code", "energy_above_hull_meV_per_atom": 0, "magnetic_order": "none"}, "notes_on_the_results": {"notes": ["The remaining notes are on the crystal's structure and ground state.", "The ground state's band edges weren't searched for again with spin–orbit coupling, so its gap with that may be too wide."]}, "run_times": {"this_property": ["Our DFT code, r²SCAN single point with Bader charges (36 atoms, 4×4×4 k-mesh): 23 s on 16 vCPUs (AMD EPYC)."]}}